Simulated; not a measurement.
{"formula": "Na8TiAs4", "space_group": "Fd-3m", "property": "lattice thermal conductivity", "of": {"temperature_K": 300}, "method": {"name": "the phonons' Boltzmann equation with three-phonon, four-phonon and isotope scattering, and wave-like tunnelling between branches, on forces from r²SCAN", "program": "The DFT code, phono3py 4.13 and FourPhonon 1.3, with our own scripts for the force constants", "known_error": "In our test of r²SCAN near 300 K on 44 crystals that are bonded in three dimensions, it lay typically 13% above single crystals' measured values and 50% above polycrystals', and one in ten was off by a factor of 2."}, "notes": ["The crystal is taken as perfectly ordered, and any mixing of its elements on one kind of site, as in a solid solution, would usually lower the conductivity, and greatly if their masses differ widely.", "The conductivity is a mean over directions, for the perfect lattice as it is at 0 K, whether or not that survives to this temperature.", "The force constants were fitted to the forces in 30 randomly displaced supercells, with Born charges found by perturbation theory with r²SCAN.", "The strongest bonds set the cubic forces' share, which says little of a loosely held atom.", "The carriers' medians are weighted by the heat that each mode carries, and that of the free path needn't be the product of the other two. These medians follow whichever modes still carry the heat, so more scattering can raise them.", "Branches are counted from the lowest at each wavevector.", "The phonons' mesh has 343 wavevectors, and a listed mode's share of the heat is that of all its equivalent wavevectors together. The modes nearest Γ also stand for the longer waves that the mesh misses, so their shares, and those of the lowest frequencies, depend on the mesh.", "Tunnelling between branches is in the conductivity, and is left out of the shares of the heat and of the medians.", "An element's sites are numbered in the order in which the structure lists them.", "Wavevectors q are in the reciprocal axes of the conventional cell.", "The remaining notes are on the crystal's structure and ground state.", "The gap in r²SCAN is typically 20 to 30% too narrow, by our tests."], "structure": {"origin_choice": 2, "cell": {"a": 13.719}, "sites": [["Na", "16c", 0, 0, 0], ["Na", "48f", 0.4039, 0.125, 0.125], ["Ti", "8a", 0.125, 0.125, 0.125], ["As", "32e", 0.23, 0.23, 0.23]], "relaxed_in": "r²SCAN", "starting_structure": "a calculated one from the Materials Project"}, "values": {"conductivity_W_per_m_K": 1.4, "isotopically_pure_conductivity_W_per_m_K": 1.4, "conductivity_in_100_nm_grains_W_per_m_K": 1.1, "frequency_below_which_heat_is_carried_in_100_nm_grains_cm-1": {"50%": 44, "90%": 123}, "percent_of_heat_by_the_lowest_three_branches_in_100_nm_grains": 69, "lattice_thermal_diffusivity_mm2_per_s": 0.88, "isochoric_heat_capacity_MJ_per_m3_K": 1.59, "heat_carriers": {"median_free_path_nm": 22, "median_speed_km_per_s": 2.2, "median_lifetime_ps": 7.2, "percent_of_heat_capacity_that_carries_half_the_heat": 0.71}, "frequency_below_which_heat_is_carried_cm-1": {"50%": 38, "90%": 113}, "percent_of_heat_by_frequency_cm-1": {"0 to 20": 16, "20 to 40": 37, "40 to 60": 21, "60 to 80": 7, "80 to 100": 6, "100 to 120": 4, "120 to 140": 4, "over 140": 5}, "percent_of_heat_by_branch": {"1": 22, "2": 24, "3": 29, "4": 1, "5": 3, "6": 1, "7 to 78": 20}, "modes_that_carry_the_most_heat": [{"branch": 3, "at": "q = (1/7, 1/7, 1/7)", "equivalent_wavevectors": 8, "frequency_cm-1": 26, "speed_km_per_s": 4.3, "lifetime_ps": 17, "percent_of_heat": 7.5}, {"branch": 3, "at": "q = (2/7, 0, 0)", "equivalent_wavevectors": 6, "frequency_cm-1": 27, "speed_km_per_s": 3.8, "lifetime_ps": 24, "percent_of_heat": 5.9}, {"branch": 2, "at": "q = (1/7, 1/7, 1/7)", "equivalent_wavevectors": 8, "frequency_cm-1": 13, "speed_km_per_s": 2.2, "lifetime_ps": 42, "percent_of_heat": 4.8}, {"branch": 1, "at": "q = (1/7, 1/7, 1/7)", "equivalent_wavevectors": 8, "frequency_cm-1": 13, "speed_km_per_s": 2.2, "lifetime_ps": 42, "percent_of_heat": 4.8}, {"branch": 3, "at": "q = (3/7, 1/7, 1/7)", "equivalent_wavevectors": 24, "frequency_cm-1": 46, "speed_km_per_s": 3.6, "lifetime_ps": 7.2, "percent_of_heat": 4.8}, {"branch": 1, "at": "q = (3/7, 1/7, 1/7)", "equivalent_wavevectors": 24, "frequency_cm-1": 27, "speed_km_per_s": 2.5, "lifetime_ps": 11, "percent_of_heat": 3.6}, {"branch": 3, "at": "q = (2/7, 2/7, 0)", "equivalent_wavevectors": 12, "frequency_cm-1": 40, "speed_km_per_s": 3.6, "lifetime_ps": 9.1, "percent_of_heat": 3.4}, {"branch": 2, "at": "q = (3/7, 1/7, 1/7)", "equivalent_wavevectors": 24, "frequency_cm-1": 28, "speed_km_per_s": 2.3, "lifetime_ps": 11, "percent_of_heat": 2.9}], "heat_capacity_weighted_anharmonic_linewidth_percent_of_frequency": 2.4, "cubic_forces_at_classical_thermal_displacements_percent_of_harmonic": 22, "four_phonon_percent_of_heat_carrying_phonons_scattering": 10, "tunnelling_percent_of_conductivity": 21}, "ground_state": {"method": "r²SCAN", "program": "dft", "energy_above_hull_meV_per_atom": 0, "magnetic_order": "none"}, "notes_on_the_results": {"notes": ["The conductivity would be 11% higher without four-phonon scattering, and unchanged in the relaxation-time approximation.", "Our own correction for the longest sound waves, which phono3py's mesh samples poorly, gives 11% of the conductivity.", "The grains' walls are taken to scatter every phonon. The conductivity in grains includes 0.29 W/(m K) of tunnelling, which was calculated again with the walls' scattering added to the modes' widths.", "Tunnelling isn't calculated again for the mean values without four-phonon scattering and with one isotope of each element, but is held at 0.29 W/(m K).", "By the fitted force constants, the lowest optical mode at Γ is 80 cm⁻¹, with 77% of its kinetic energy on As and 23% on Na (23% on Na2); and the lowest mode of the waves that double the cell, at L, is 37 cm⁻¹, moving the atoms mostly across the wavevector, with 60% of its kinetic energy on As, 30% on Na (20% on Na2) and 10% on Ti. Under 40 cm⁻¹ the fit can be off by tens of cm⁻¹, and can hide a weak instability. A mode can be low because its atoms are heavy, so these shares needn't show which atom is held most loosely.", "A separate calculation of its harmonic spectrum, by frozen waves, found no imaginary mode at its own wavevectors."]}, "run_times": {"this_property": ["Drawing of randomly displaced supercells: 2 s on 4 vCPUs (AMD EPYC).", "r²SCAN single point, 34 runs: from 12 s (104 atoms, 2 k-points) to 2.1 min (130 atoms, 2×2×2 k-mesh) on 16 vCPUs (AMD EPYC), summing to 18 min.", "r²SCAN DFPT permittivity and Born charges with their ground state (26 atoms, 3×3×3 k-mesh, further k-points of its own for the field's response): 21 s on 16 vCPUs (AMD EPYC).", "phono3py and FourPhonon, phonon Boltzmann transport with three-phonon scattering and randomly sampled four-phonon processes, after a fit of force constants to given forces (26 atoms, 343 three-phonon q-points): 2.3 min on 16 vCPUs (AMD EPYC).", "Together these used 5.5 vCPU-hours."]}}